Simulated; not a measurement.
{"formula": "Ca2La2Ir", "space_group": "P4/mmm", "property": "electric field gradients and quadrupole couplings", "method": {"name": "r²SCAN", "program": "dft", "known_error": "These runs use's own PAW data, which differ from the ground state's."}, "notes": ["The gradients are for atoms at rest. Vzz is the tensor's principal value of largest size. A coupling is the size of eQVzz/h, for the isotope's tabulated quadrupole moment Q (Stone, IAEA, INDC(NDS)-0833, 2021). A site's number counts its element's sites in the structure's order.", "Spin–orbit coupling is left out, which can move the gradients at and beside Ir. In our tests it moved some heavy elements' by next to nothing, and Bi's in Bi₂Se₃ by over half."], "caution": "Some of these results are doubtful; see the notes after them.", "values": {"sites": {"Ca1": {"Vzz_1e21_V_per_m2": -6.18, "asymmetry": 0.0, "isotope": "43Ca", "quadrupole_coupling_size_MHz": 6.1, "highest_NQR_line_MHz": 1.31}, "Ca2": {"Vzz_1e21_V_per_m2": -0.98, "asymmetry": 0.0, "isotope": "43Ca", "quadrupole_coupling_size_MHz": 0.971, "highest_NQR_line_MHz": 0.208}, "La": {"Vzz_1e21_V_per_m2": -5.47, "asymmetry": 0.68, "isotope": "139La", "quadrupole_coupling_size_MHz": 27.3, "highest_NQR_line_MHz": 5.55}, "Ir": {"Vzz_1e21_V_per_m2": -36.6, "asymmetry": 0.0, "Vzz_axis": "along c (towards a neighbouring Ca)", "isotope": "191Ir", "quadrupole_coupling_size_MHz": 723, "highest_NQR_line_MHz": 361}}}, "structure": {"cell": {"a": 5.61, "c": 5.886}, "sites": [["Ca", "1a", 0, 0, 0], ["Ca", "1c", 0.5, 0.5, 0], ["La", "2e", 0, 0.5, 0.5], ["Ir", "1b", 0, 0, 0.5]], "relaxed_in": "r²SCAN", "starting_structure": "a calculated one from the Alexandria database"}, "ground_state": {"method": "r²SCAN", "program": "dft", "energy_above_hull_meV_per_atom": null, "magnetic_order": null}, "notes_on_the_results": {"notes": ["By Löwdin's projections in the DFT code, Ir's d orbitals hold 8.14 electrons, and dxy + dx²−y² − (dxz + dyz)/2 − dz² is −0.15, with z along the axis of Vzz. These counts move charge from anions to cations, so they compare only between sites with like neighbours, and to about 0.03 electron. A positive imbalance makes Vzz more positive, but uneven p orbitals, which aren't counted, often outweigh it.", "The gradient at Ir is less sure than the known error says.", "At Ca1, Ca2 and La, a coarser mesh of k-points may change the gradient by up to a quarter, or by 0.04 × 10²¹ V/m² where it is small.", "The remaining notes are on the crystal's structure and ground state.", "We don't give the energy above the hull, which is in doubt."]}, "run_times": {"this_property": ["r²SCAN single point with electric field gradients (5 atoms, 2,178 k-points): 36 s on 4 vCPUs (Intel Xeon).", "r²SCAN single point with electric field gradients on a coarser k-mesh as a check (5 atoms, 1,008 k-points): 27 s on 4 vCPUs (Intel Xeon).", "r²SCAN single point (5 atoms, 490 k-points): 12 s on 4 vCPUs (AMD EPYC).", "Together these used 5.0 vCPU-minutes."]}}